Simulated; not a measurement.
{"formula": "BaPtZn2", "space_group": "R-3m", "property": "Bader charges", "method": {"name": "r²SCAN, with Bader's analysis of the density", "program": "our DFT code", "known_error": "In our tests on over 100 crystals, our DFT code's and VASP's mean charges of an element differed by 0.01 e in the median, and by about 0.3 e at most, in perchlorates, where our DFT code's match a calculation with all the electrons."}, "notes": ["A Bader charge is not an oxidation state: in a salt it's usually smaller, and in an alloy it also counts how the atoms share the space.", "Our own script averages the atoms' charges, and gives any maximum of the density on a bond between two like atoms of a non-metal or metalloid to those atoms.", "Electrons between the atoms, as in an electride, count as an atom's unless the density has a maximum there.", "The values leave out spin–orbit coupling."], "structure": {"cell": {"a": 4.398, "c": 17.067}, "sites": [["Ba", "3a", 0, 0, 0], ["Pt", "3b", 0, 0, 0.5], ["Zn", "6c", 0, 0, 0.1936]], "relaxed_in": "r²SCAN", "starting_structure": "a calculated one from the Alexandria database"}, "values": {"mean_charges_e": {"Ba": 1.24, "Pt": -1.38, "Zn": 0.07}, "mean_basin_volumes_Å3": {"Ba": 29.7, "Pt": 30.1, "Zn": 17.7}}, "ground_state": {"method": "r²SCAN", "program": "our DFT code", "energy_above_hull_meV_per_atom": 13, "magnetic_order": "none"}, "notes_on_the_results": {"notes": ["The remaining notes are on the crystal's structure and ground state.", "The crystal lies 13 meV per atom above another structure of this formula, one built by analogy with a form of BaPtCd₂, in space group Cmcm."]}, "run_times": {"this_property": ["Our DFT code, r²SCAN single point with Bader charges (4 atoms, 2,560 k-points): 35 s on 4 vCPUs (Intel Xeon)."]}}